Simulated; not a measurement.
{"formula": "SrCu2Sb2", "space_group": "I4/mmm", "property": "Bader charges", "method": {"name": "r²SCAN, with Bader's analysis of the density", "program": "our DFT code", "known_error": "In our tests on over 100 crystals, our DFT code's and VASP's mean charges of an element differed by 0.01 e in the median, and by about 0.3 e at most, in perchlorates, where our DFT code's match a calculation with all the electrons."}, "notes": ["A Bader charge is not an oxidation state: in a salt it's usually smaller, and in an alloy it also counts how the atoms share the space.", "Our own script averages the atoms' charges, and gives any maximum of the density on a bond between two like atoms of a non-metal or metalloid to those atoms.", "Electrons between the atoms, as in an electride, count as an atom's unless the density has a maximum there.", "The values leave out spin–orbit coupling."], "caution": "The crystal's structure or ground state is in some doubt; see the notes after the results.", "values": {"mean_charges_e": {"Sr": 1.43, "Cu": -0.05, "Sb": -0.67}, "mean_basin_volumes_Å3": {"Sr": 20.1, "Cu": 16.4, "Sb": 31.1}}, "structure": {"cell": {"a": 4.485, "c": 11.451}, "sites": [["Sr", "2a", 0, 0, 0], ["Cu", "4d", 0, 0.5, 0.25], ["Sb", "4e", 0, 0, 0.3678]], "relaxed_in": "r²SCAN", "starting_structure": "a calculated one from the Open Quantum Materials Database"}, "ground_state": {"method": "r²SCAN", "program": "our DFT code", "energy_above_hull_meV_per_atom": 49, "magnetic_order": "none"}, "notes_on_the_results": {"notes": ["The remaining notes are on the crystal's structure and ground state.", "The crystal lies 49 meV per atom above another structure of this formula, one from the Materials Project in space group P4/nmm."]}, "run_times": {"this_property": ["Our DFT code, r²SCAN single point with Bader charges (5 atoms, 864 k-points): 20 s on 4 vCPUs (Intel Xeon)."]}}